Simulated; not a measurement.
{"formula": "Ru3Al2Si3", "space_group": "P-1", "property": "point defect", "of": {"defect": "Si vacancy", "site": ["Si", "2i", 0.2657, 0.0253, 0.5227]}, "method": {"name": "r²SCAN supercell at one k-point, searched from several starting structures in PBEsol, corrected for its size, and set against HSE06's band edges", "program": "VASP 6.6.1, with our DFT code for the band edges and the permittivity, and pydefect 0.10.1 for the correction", "known_error": "Seven anion vacancies' levels were 0.6 eV from measured ones on average; formation energies were 0.5 eV off for Schottky and Frenkel pairs, nearly all in halides, and a like calculation of neutral oxygen vacancies was 0.8 eV off."}, "notes": ["Charges from +4 to −4 were calculated, in a supercell of 80 atoms whose images lie 10.5 Å apart. There, at one mean-value k-point, away from Γ, VASP relaxed 13 defect structures with PBEsol, and then, with r²SCAN, the best at each charge that the defect held. A relaxation stops, often at its first step in the second functional, once it is predicted to gain under 4 meV more in the first or 8 meV in the second, and that gain is counted. One that runs out of steps may have up to 50 meV left. The size correction (after Kumagai and Oba) uses a static permittivity of 35 to 43 by axis, from our DFT code's perturbation theory with r²SCAN. That functional gives this crystal a direct gap of only 0.19 eV, so the permittivity is a rough one, from a coarse k-mesh that avoids the points of high symmetry. Of three sites it is on the one that is lowest at a charge of +4, by 0.94 and 1.39 eV in PBEsol. Its other charges were started only there, and on another site its levels may differ.", "This method can miss carriers that trap themselves on low-spin Co in its oxides, so it may miss one on Ru here, and a shallow level may in truth be deep.", "The remaining notes are on the crystal's structure and ground state.", "In an intermetallic compound, boride, carbide or silicide of a transition metal, the gap in r²SCAN can be too wide as well as too narrow."], "values": {"host_band_gap_eV": 0.6, "stable_charges": [0, -1, -2, -3, -4], "transition_levels": [{"charges": "0/-1", "above_valence_band_eV": 0.0, "below_conduction_band_eV": 0.6, "kind": "shallow acceptor"}, {"charges": "-1/-2", "above_valence_band_eV": 0.01, "below_conduction_band_eV": 0.59, "kind": "shallow acceptor"}, {"charges": "-2/-3", "above_valence_band_eV": 0.02, "below_conduction_band_eV": 0.58, "kind": "shallow acceptor"}, {"charges": "-3/-4", "above_valence_band_eV": 0.03, "below_conduction_band_eV": 0.57, "kind": "shallow acceptor"}], "formation_energy_with_fermi_level_at_valence_band_top_eV": {"0": 1.76, "-1": 1.77, "-2": 1.77, "-3": 1.79, "-4": 1.82}, "formation_energy_with_fermi_level_in_mid_gap_eV": 0.62, "growth_for_these_energies": {"favours_the_defect": "most", "chemical_potentials_from_elements_at_0_K_eV": {"Si": -0.47}, "in_equilibrium_with": ["solid RuAl₂ from the Materials Project", "solid Ru₂AlSi from OQMD"]}, "opposite_growth": {"chemical_potentials_from_elements_at_0_K_eV": {"Si": -0.07}, "in_equilibrium_with": ["solid RuAl₂ from the Materials Project", "solid RuSi₂ from the Materials Project"], "adds_to_formation_energy_eV": 0.41}}, "structure": {"cell": {"a": 4.756, "b": 6.635, "c": 7.817, "alpha": 102.7, "beta": 106.35, "gamma": 100.59}, "sites": [["Ru", "2i", 0.0399, 0.2886, 0.4217], ["Ru", "2i", 0.1372, 0.32, 0.0571], ["Ru", "2i", 0.3683, 0.0269, 0.2343], ["Al", "2i", 0.048, 0.643, 0.2681], ["Al", "2i", 0.4219, 0.6749, 0.0592], ["Si", "2i", 0.1891, 0.9771, 0.8884], ["Si", "2i", 0.2657, 0.0253, 0.5227], ["Si", "2i", 0.4589, 0.5848, 0.6484]], "relaxed_in": "r²SCAN", "starting_structure": "a guess, made by putting other elements into another crystal's structure, and relaxing or resizing it with learned potentials"}, "ground_state": {"method": "r²SCAN", "program": "our DFT code", "energy_above_hull_meV_per_atom": 0, "magnetic_order": "none"}, "notes_on_the_results": {"notes": ["Aligned by the mean electrostatic potential, HSE06's valence-band top lies 0.27 eV below r²SCAN's, and its conduction-band bottom 0.13 eV above r²SCAN's, whose gap is 0.21 eV with the supercell's settings. Unless it is said below, a deep level stays put while those edges move, so its depth changes by that edge's shift.", "The level (0/−1) is shallow: no deeper state of its hole was found by a search that began in PBEsol, and a hydrogen-like model with a calculated band mass of 0.22 free-electron masses binds it by under 0.01 eV. The level (−1/−2) is shallow: no deeper state of its hole was found by a search that began in PBEsol, and a hydrogen-like model with a calculated band mass of 0.22 free-electron masses binds it by under 0.01 eV. The level (−2/−3) is shallow: no deeper state of its hole was found by a search that began in PBEsol, and a hydrogen-like model with a calculated band mass of 0.22 free-electron masses binds it by roughly 0.017 eV. The level (−3/−4) is shallow: no deeper state of its hole was found by a search that began in PBEsol, and a hydrogen-like model with a calculated band mass of 0.22 free-electron masses binds it by roughly 0.03 eV.", "At a charge of −4, its 4 nearest Ru (at first 2.33 to 2.51 Å away) move about 0.1 Å outwards, its 2 nearest Si (at first 2.41 Å away) move about 0.3 Å inwards, and its nearest Al (at first 2.67 Å away) moves about 0.25 Å inwards.", "With the Fermi level less than 0.15 eV below the conduction-band bottom its energy is below zero, so it would form until it had pushed the Fermi level back."]}, "run_times": {"this_property": ["Our DFT code, r²SCAN single point (16 atoms, 45 k-points): 10 s on 4 vCPUs (AMD EPYC).", "Our DFT code, HSE06 single point with band energies, 2 runs (16 atoms, 72 k-points): 4.1 min (bands at 5 k-points) and 4.9 min (bands at 7 k-points) on 16 vCPUs (AMD EPYC).", "Our DFT code, r²SCAN single point with band energies (16 atoms, 96 k-points, bands at 4 k-points): 7 s on 16 vCPUs (AMD EPYC).", "Our DFT code, r²SCAN DFPT permittivity and Born charges with their ground state (16 atoms, 45 k-points): 2.4 min on 16 vCPUs (AMD EPYC).", "Our DFT code, r²SCAN DFPT Γ-point phonons with their ground state (16 atoms, 45 k-points): 44 s on 16 vCPUs (AMD EPYC).", "pydefect, finite-size charge corrections, 12 runs: 2 to 3 s each on 4 vCPUs, summing to 29 s.", "Its runs, timed or not, include those on the perfect crystal, and any on an element, but not those behind its hull of competing phases."]}}